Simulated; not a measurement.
{"formula": "C20H16MnN6O10", "space_group": "P-1", "property": "refractive index and optical absorption", "method": {"name": "r²SCAN+rVV10 by independent particles, moved to HSE06's gap, without excitons, local fields, phonons or spin–orbit coupling", "program": "dft", "known_error": "We have no test on magnets, and in our tests on 54 other crystals with direct gaps over 1.2 eV, it missed the refractive index measured below the gap by 3% on average."}, "notes": ["The onsets share the error of HSE06's gap. In our tests on eight chalcogenides of divalent manganese, HSE06 missed the measured gap by 0.3 eV on average, and was about 1 eV too narrow in the one oxide.", "Coordinates of k are in the reciprocal axes of the conventional cell.", "The remaining notes are on the crystal's structure and ground state.", "Without a U, the gap in r²SCAN+rVV10 of a compound with moments on an open d shell can be several times too narrow.", "r²SCAN+rVV10 can choose the wrong magnetic order, or give one to a crystal that really has none."], "caution": "Some of these results are doubtful; see the notes after them.", "values": {"refractive_index_at_long_wavelengths": 1.76, "electronic_permittivity": 3.11, "refractive_index_at_589_nm": 1.8, "refractive_index_at_589_nm_by_polarisation": {"at 14° from a": 1.5, "at 38° from c": 1.9, "at 40° from b": 1.97}, "birefringence_at_long_wavelengths": 0.424, "birefringence_at_589_nm": 0.469, "abbe_number": 27, "onset_of_direct_absorption_at_1_per_μm_eV": 4.98, "onset_above_band_gap_eV": 1.53, "onset_of_direct_absorption_at_10_per_μm_eV": 5.08, "direct_absorption_at_589_nm_per_μm": 0, "efficiency_of_an_ideal_solar_cell_0.5_μm_thick_by_direct_absorption_percent": 0.2}, "structure": {"cell": {"a": 6.705, "b": 8.235, "c": 9.334, "alpha": 82.94, "beta": 85.76, "gamma": 74.68}, "sites": [["Mn", "1a", 0, 0, 0], ["C", "2i", 0.1705, 0.312, 0.5365], ["C", "2i", 0.1747, 0.6238, 0.0137], ["C", "2i", 0.1895, 0.296, 0.3895], ["C", "2i", 0.1935, 0.1686, 0.6345], ["C", "2i", 0.231, 0.0118, 0.5816], ["C", "2i", 0.2402, 0.6789, 0.8667], ["C", "2i", 0.2484, 0.0068, 0.432], ["C", "2i", 0.2526, 0.8577, 0.6796], ["C", "2i", 0.346, 0.5859, 0.7581], ["C", "2i", 0.4647, 0.4065, 0.7564], ["O", "2i", 0.0677, 0.73, 0.0898], ["O", "2i", 0.2281, 0.4635, 0.0596], ["O", "2i", 0.2814, 0.0166, 0.0803], ["O", "2i", 0.4478, 0.3073, 0.8704], ["O", "2i", 0.4257, 0.6329, 0.3534], ["N", "2i", 0.1853, 0.8475, 0.8174], ["N", "2i", 0.2301, 0.1452, 0.3384], ["N", "2i", 0.3482, 0.7015, 0.6409], ["H", "2i", 0.1424, 0.4359, 0.5733], ["H", "2i", 0.1764, 0.4051, 0.3095], ["H", "2i", 0.1848, 0.1784, 0.7493], ["H", "2i", 0.2668, 0.0781, 0.1679], ["H", "2i", 0.2783, 0.8876, 0.3852], ["H", "2i", 0.3199, 0.3911, 0.9798], ["H", "2i", 0.3878, 0.9099, 0.0989], ["H", "2i", 0.4087, 0.6703, 0.5404]], "relaxed_in": "r²SCAN+rVV10", "starting_structure": "a measured one from the Crystallography Open Database"}, "ground_state": {"method": "r²SCAN+rVV10", "program": "dft", "energy_above_hull_meV_per_atom": 169, "magnetic_order": "ferromagnetic", "kind_of_order_is_decided_in_this_method": false}, "notes_on_the_results": {"notes": ["Every transition is moved up by 1.76 eV, which makes the least direct gap 3.46 eV, as in HSE06. That is also its band gap, to within 0.02 eV.", "The transition across r²SCAN+rVV10's least direct gap, at the zone-boundary point k = (0.5, 0, 0.5), is forbidden or nearly so: its Kane energy 2|p|²/m is under 0.01 eV. The first transition at that point whose mean Kane energy is 1 eV or more lies 2.00 eV higher.", "Direct absorption that is under 1 per μm, but can still matter in a thick piece, begins at the least direct gap of 3.46 eV.", "Some polarisation reaches 1 per μm at 4.96 eV, and at 5.10 eV all of them do, a spread of 0.14 eV. The first polarisation lies at 37° from c and the last at 28° from a, 81° apart.", "Up to 10 eV, the mean ε₂, smoothed by 0.1 eV, has peaks of 7.4 at 5.5 eV, 2.9 at 7.5 eV and 1.7 at 9.7 eV.", "The shift exceeds the gap that it corrects, so the strength of the absorption near the edge is uncertain. Where that absorption is strong, the index is uncertain too, even at long wavelengths. In a magnet one shift for all transitions is crude, and those within an ion's own shell, which colour many such crystals, are missing.", "The remaining notes are on the crystal's structure and ground state.", "Its volume ends 7% smaller than in the measured structure from which it began. The calculation leaves out thermal and zero-point expansion.", "The magnetic order is undecided, since the lowest states are too close to rank with confidence."]}, "run_times": {"this_property": ["HSE06 single point with band energies (53 atoms, 18 k-points, bands at 7 k-points, spin-polarised): 1.8 min on 16 vCPUs (Intel Xeon).", "r²SCAN+rVV10 single point with independent-particle optics (53 atoms, 90 k-points, 231 bands, k·p interpolation between the k-points, spin-polarised): 91 s on 16 vCPUs (AMD EPYC).", "r²SCAN+rVV10 single point with independent-particle optics (53 atoms, 90 k-points, 1 k-point for the optics, 73 empty bands, spin-polarised): 81 s on 16 vCPUs (AMD EPYC).", "Together these used 74 vCPU-minutes."]}}